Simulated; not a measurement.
{"fragment": "BH", "formula": "BH", "face": "Rh(100)", "about": "Part of a network of reactions for the thermal atomic layer deposition of Rh on itself. The slab was cut from the crystal at rev-vdW-DF2's lattice (a = 3.811 Å), and is 7.6 Å thick, with its lowest 60% of atoms held. In rev-vdW-DF2 its surface energy is 14% above that of the lowest face that was tried, (111). In rev-vdW-DF2's tests of this slab with Cl, CO and an adatom, a finer k-mesh than the energies' moved an energy of adsorption by up to 0.01 eV (0.6%), a wider cell (where the site was the same) by 0.007 eV (0.4%), and more held layers by 0.02 eV (1.1%), where the percentages are of those energies' mean size.", "method": "Plane-wave PAW DFT. rev-vdW-DF2 made the structures and vibrations, from starts that learned potentials proposed, and r²SCAN+rVV10, optB88-vdW and RPBE are single points on those structures. optB88-vdW is close kin to rev-vdW-DF2, so their agreement shows little, and RPBE has no dispersion, so it binds large fragments too weakly. A star marks what is adsorbed. Each fragment is alone in its cell on a clean face, where a film that grows is crowded and rough. Energies are electronic, with no zero-point energy unless they say so. The slab is Rh80, with its lowest 48 atoms held, in a cell of 1.16 nm² by 22.5 Å, with a dipole correction. Its k-mesh is 2×2 shifted for structures and 3×3 for energies, which are extrapolated from a Gaussian smearing of 0.2 eV. Each energy had a search for lower electronic states. rev-vdW-DF2's also tested for a magnet, and the other methods have spin only where it found one. Free molecules and solids were relaxed in rev-vdW-DF2 too, in cells and meshes of their own, and each method has one cutoff for them and the slab. Atoms count as bonded within 1.22 times the sum of their covalent radii plus 0.1 Å, and hollows of different stacking aren't told apart. Wavenumbers are with the slab held still, so by the reduced mass the stretch of a bond to one of its atoms is too low, by up to about half where that atom is much the lighter.", "search": "The learned potential PET-MAD relaxed 32 starts, which were made by docking it at random sites. It then tried 16 changes to the lowest. Another learned potential relaxed 48 more starts. DFT relaxed 3 of the proposed structures.", "known_errors": ["Against 9 binding energies of H, O and small molecules on Ru, Rh and Ir, derived from measurements, the mean absolute error was 0.33 eV (29% of the mean size) in rev-vdW-DF2, 0.49 (43%) in r²SCAN+rVV10, 0.33 (29%) in optB88-vdW and 0.29 (25%) in RPBE. In rev-vdW-DF2, all of them were too strong. RPBE's error is mostly that of NH₃ and two alkanes, which it binds too weakly or not at all. In rev-vdW-DF2, 7 differences between them of over 0.2 eV (0.61 on average) were 25% off, and 100% had the right sign. So rev-vdW-DF2 missed our pass mark (0.2 eV and 25%, with differences under 50% off and 85% right in sign). Trends between faces are barely tested. No measured case had a halogen, a precursor or a large ligand, or was on Mo or a compound.", "A random 75 early fragments were searched again, about three times as hard and from another seed. In rev-vdW-DF2 that found a state over 0.1 eV lower (3% of a mean formation energy) in 6 of them, by at most 0.8 eV. The larger ones among them had had about 50 to 65 starts on PET-MAD, where later ones have 112."], "first_starts_that_became_something_else_on_PET-MAD": {"B* + H*": 14}, "formation_energy_eV": {"reaction": "BH3(g) → BH* + H2(g)", "rev-vdW-DF2": -2.48, "r²SCAN+rVV10": -2.75, "optB88-vdW": -2.24, "RPBE": -2.07, "range": "0.68 eV, 29% of their mean size (0.51 eV without RPBE)", "signs": "agree"}, "in_rev-vdW-DF2": {"bonded": "B to 5 Rh; H to 1 Rh", "bonds_to_the_slab_Å": {"B1–Rh(s)": [2.04, 2.06, 2.08, 2.08, 2.45], "H2–Rh(s)": [1.73]}, "own_bonds_Å": {"B1–H2": 1.41}, "bader_charge_e": 0.11, "bader_charges_e": {"B1": 0.32, "H2": -0.21}, "work_function_eV": {"clean": 5.37, "with_it": 5.39}, "d_band_centre_of_the_bonded_atoms_when_clean_eV": -1.81, "largest_move_of_a_slab_atom_Å": 0.16, "wavenumbers_cm-1": "189 303 501 537 863 1624", "poses_and_their_eV_above_it_on_the_structures_mesh": [["B to 5 Rh; H to 1 Rh", 0.0], ["B to 4 Rh", 0.16]], "structure_Å": "B1 0.00 0.00 0.64; H2 0.75 0.73 1.58; Rh(s) -0.02 -0.02 -1.81; Rh(s) 1.40 1.40 0.12; Rh(s) 1.38 -1.45 0.07; Rh(s) -1.45 1.38 0.07; Rh(s) -1.41 -1.41 0.08"}, "doubts": ["Some of these results are doubtful; see the notes after them."], "notes_on_the_results": {"doubts": ["In DFT 1 of its 3 starts didn't stay whole, and the lowest of those became B* + H*, so this minimum may be a high and short-lived one, whose energy is no guide to how strongly the face binds it."]}, "run_times": ["a search for a fragment's poses with the learned potential PET-MAD (82 atoms): 187 s on 16 vCPUs (AMD EPYC).", "relaxations with a learned potential, and not DFT (82 atoms): 5 s on one shared H100.", "rev-vdW-DF2 relaxation of a slab, 4 runs (80 to 82 atoms): 67 to 161 s each on 16 vCPUs (AMD EPYC, Intel Xeon).", "rev-vdW-DF2 single point on a slab, with a search for lower electronic states, 3 runs (80 to 82 atoms): 26 to 869 s each on 16 vCPUs (AMD EPYC, Intel Xeon).", "r²SCAN+rVV10 single point on a slab, with a search for lower electronic states, 2 runs (80 to 82 atoms): 137 to 309 s each on 16 vCPUs (AMD EPYC, Intel Xeon).", "optB88-vdW single point on a slab, with a search for lower electronic states, 2 runs (80 to 82 atoms): 71 to 98 s each on 16 vCPUs (AMD EPYC, Intel Xeon).", "RPBE single point on a slab, with a search for lower electronic states, 2 runs (80 to 82 atoms): 41 to 72 s each on 16 vCPUs (Intel Xeon).", "rev-vdW-DF2 force constants of an adsorbate by finite differences in the DFT code (82 atoms): 284 s on 16 vCPUs (AMD EPYC)."]}